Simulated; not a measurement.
{"formula": "Ho2MgGe2", "space_group": "P4/mbm", "property": "electric field gradients and quadrupole couplings", "method": {"name": "r²SCAN", "program": "our DFT code", "known_error": "In our tests on 74 crystals, 83 quadrupole couplings of various elements lay typically 10% from the measured ones, and within 25% four times in five, though small ones can be far off."}, "notes": ["The gradients are for atoms at rest. Vzz is the tensor's principal value of largest size. A coupling is the size of eQVzz/h, for the isotope's tabulated quadrupole moment Q (Stone, IAEA, INDC(NDS)-0833, 2021).", "In our tests on five metals of lanthanides with 4f in the core, each relaxed in both codes, our DFT code's and VASP's gradients at atoms other than the lanthanide and Pt differed by up to a quarter, and small ones and their asymmetries by more.", "Any hyperfine field from the 4f moments of Ho is left out.", "The remaining notes are on the crystal's structure and ground state.", "Ho is calculated as trivalent, with its 4f electrons held in the core, so their moment and levels are left out. Its PAW file is pslibrary's, regenerated with an added f projector that was set by agreement with VASP."], "caution": "Some of these results are doubtful; see the notes after them.", "structure": {"cell": {"a": 7.206, "c": 4.207}, "sites": [["Ho", "4g", 0.1776, 0.6776, 0], ["Mg", "2b", 0, 0, 0.5], ["Ge", "4h", 0.3767, 0.8767, 0.5]], "relaxed_in": "r²SCAN", "starting_structure": "a calculated one from the Materials Project"}, "values": {"sites": {"Ho": {"Vzz_1e21_V_per_m2": null}, "Mg": {"Vzz_1e21_V_per_m2": -0.37, "asymmetry": 0.0, "Vzz_axis": "along c", "isotope": "25Mg", "quadrupole_coupling_size_MHz": 1.77, "highest_NQR_line_MHz": 0.53}, "Ge": {"Vzz_1e21_V_per_m2": 9.72, "asymmetry": 0.8, "isotope": "73Ge", "quadrupole_coupling_size_MHz": 46.1, "highest_NQR_line_MHz": 7.26}}}, "ground_state": {"method": "r²SCAN", "program": "our DFT code", "energy_above_hull_meV_per_atom": 0, "magnetic_order_without_4f_moments": "none"}, "notes_on_the_results": {"notes": ["In 10²¹ V/m², Vzz comes out as +6.28 (asymmetry 0.92) at Ho. That isn't given as a value, since the 4f electrons are frozen as a round shell, which leaves out their own gradient.", "At Ge, a coarser mesh of k-points may change the gradient by up to a quarter, or by 0.04 × 10²¹ V/m² where it is small.", "Where the asymmetry is near 1, Vzz's sign and axis say little."]}, "run_times": {"this_property": ["Our DFT code, r²SCAN single point with electric field gradients, 2 runs (10 atoms): 15 s (882 k-points) and 16 s (1,792 k-points) on 16 vCPUs (AMD EPYC)."]}}